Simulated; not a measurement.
{"formula": "HgCd2Se3", "space_group": "Cc", "property": "point defect", "of": {"defect": "La on Hg's site"}, "method": {"name": "HSE06 supercell at one k-point, with the atoms held where r²SCAN+rVV10 left them after a search in PBEsol, and corrected for its size", "program": "VASP 6.6.1, with our DFT code for the band gap and the permittivities, and pydefect 0.10.1 for the correction", "known_error": "Twenty donors' levels were 0.13 eV from measured ones on average, but the eight deeper than 0.1 eV were 0.3 off and the worst 1.2."}, "notes": ["Charges from +1 to −1 were calculated, in a supercell of 48 atoms whose images lie 11.4 Å apart. There, at one mean-value k-point, away from Γ, VASP relaxed eight defect structures with PBEsol, and then, with r²SCAN+rVV10, the best at each charge that the defect held. A relaxation stops, often at its first step in the second functional, once it is predicted to gain under 4 meV more in the first or 8 meV in the second, and that gain is counted. One that runs out of steps may have up to 50 meV left. The size correction (after Kumagai and Oba) uses a static permittivity of 12.6 to 13.7 by axis, from our DFT code's perturbation theory with r²SCAN. That functional gives this crystal a direct gap of only 0.48 eV, so the permittivity is a rough one, from a coarse k-mesh that avoids the points of high symmetry.", "Only the nearest neighbours are listed, so longer bonds may be left out.", "A shallow level's depth isn't the hybrid's own, since the model takes its mass and permittivity from the study in r²SCAN.", "The remaining notes are on the crystal's structure and ground state.", "With spin–orbit coupling a gap in r²SCAN+rVV10 is usually too narrow, so it needn't be nearer the real one than the gap without."], "caution": "Some of these results are doubtful; see the notes after them.", "values": {"host_band_gap_eV": 0.94, "stable_charges": [1, 0], "transition_levels": [{"charges": "+1/0", "above_valence_band_eV": 0.94, "below_conduction_band_eV": 0.0, "kind": "shallow donor"}]}, "structure": {"cell": {"a": 7.488, "b": 12.97, "c": 7.495, "beta": 109.52}, "sites": [["Hg", "4a", 0, 0.0839, 0], ["Cd", "4a", 0.0005, 0.25, 0.5007], ["Cd", "4a", 0.4986, 0.083, 0.5007], ["Se", "4a", 0.3732, 0.4159, 0.1234], ["Se", "4a", 0.3744, 0.2486, 0.627], ["Se", "4a", 0.3773, 0.0836, 0.127]], "relaxed_in": "r²SCAN+rVV10", "starting_structure": "a calculated one from the Alexandria database"}, "ground_state": {"method": "r²SCAN+rVV10", "program": "our DFT code", "energy_above_hull_meV_per_atom": 12, "magnetic_order": "none"}, "notes_on_the_results": {"notes": ["VASP then ran HSE06 on two of the defect's structures and on the perfect cell, with the atoms held. Those are the states that were stable in r²SCAN or might become so, and the hybrid hasn't tested any other charge. The valence-band top is the perfect cell's highest level, moved by r²SCAN's step from its k-point to the true top, and the gap of 0.9 eV is HSE06's by our DFT code. These values leave out spin–orbit coupling, which narrows the ground state's gap by 0.10 eV.", "As the Fermi level rises through the gap, the defect's charge goes from +1 to 0. (+1/0) is shallow: no deeper state of its electron was found, and a hydrogen-like model with a calculated band mass of 0.076 free-electron masses binds it by under 0.01 eV. No negative state was found to be stable in the gap.", "Counting from the valence-band top, the study from r²SCAN+rVV10's energies, in the same gap, has (+1/0) shallow, under 0.01 eV from the conduction-band bottom by a hydrogen-like model.", "At a charge of +1, it has 4 Se at 2.86 Å, where Hg had 4 Se at 2.66 Å.", "In HSE06 some of the charge is in a band at a charge of 0, so that state is left out.", "Where La has a partly filled d or f shell, its levels are less sure, since its structures and spins are r²SCAN's, and a hybrid too can misplace such a shell. At a charge of −1 the extra electrons spread widely from each of the search's usual starting structures that settled in PBEsol, whose conduction band lies too low. So three distorted starting structures were relaxed again at a k-point where that band lies 0.66 eV higher. The lowest structure that kept those electrons localised was relaxed in r²SCAN+rVV10 at the usual k-point, and kept them there too.", "These further numbers aren't settled. A state at a charge of 0 isn't counted, since some of the charge is in a band. If it is counted, then by HSE06's own states, at +1 and 0, (+1/0) lies 0.93 eV inside the conduction band. The energy of so spread an electron depends on the cell. At its one k-point, the perfect crystal's lowest empty level lies 1.11 eV above the conduction-band bottom, and the electron gains up to 0.10 eV by exchange with itself.", "The remaining notes are on the crystal's structure and ground state.", "In r²SCAN+rVV10, a gap as narrow as this crystal's is often half the real one, or less."]}, "run_times": {"this_property": ["Our DFT code, r²SCAN single point, 2 runs (12 atoms): 16 s (3×3×3 k-mesh) and 46 s (5×5×5 k-mesh) on 4 vCPUs (AMD EPYC).", "Our DFT code, r²SCAN single point with band energies (12 atoms, 84 k-points, bands at 136 k-points): 34 s on 16 vCPUs (AMD EPYC).", "Our DFT code, r²SCAN single point with band energies, 2 runs (12 atoms): 28 s (63 k-points, bands at 4 k-points) and 34 s (84 k-points, bands at 5 k-points) on 4 vCPUs (AMD EPYC).", "Our DFT code, HSE06 single point (12 atoms, 60 k-points): 2.1 min on 32 vCPUs (AMD EPYC).", "Our DFT code, r²SCAN DFPT permittivity and Born charges with their ground state (12 atoms, 3×3×3 k-mesh): 4.6 min on 16 vCPUs (AMD EPYC).", "Our DFT code, r²SCAN DFPT Γ-point phonons with their ground state (12 atoms, 3×3×3 k-mesh): 34 min on 16 vCPUs (AMD EPYC).", "pydefect, finite-size charge corrections, 9 runs: 2 to 3 s each on 4 vCPUs, summing to 22 s.", "Its runs, timed or not, include those on the perfect crystal, and the semilocal search for the defect's structures."]}}